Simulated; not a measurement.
{"formula": "SnO2", "space_group": "P4_2/mnm", "property": "the elastic constants, and the bulk, shear and Young's moduli", "method": {"name": "small strains, starting from the crystal as relaxed in PBE", "program": "our DFT code", "run_in": "PBE", "as_run": ["Our DFT code strained the relaxed crystal, in PBE."], "in_general": "The cell is strained slightly along each independent direction, its atoms are relaxed, and the elastic constants are read from the stresses, in the ground state's own method and magnetic order. The moduli are Hill's means for a dense polycrystal at 0 K. They say how a perfect crystal gives at first, and nothing of when it yields or breaks. Our DFT code, VASP or ABINIT gives the forces and stresses, and our own scripts fit the constants to them. Outside our DFT code they also relax the atoms, and they correct VASP's stress for its cutoff."}, "notes": ["Our DFT code strained the relaxed crystal, in PBE."], "values": {"bulk_modulus_in_GPa": 172, "shear_modulus_in_GPa": 84, "Young's_modulus_in_GPa": 218}, "structure": {"cell": {"a": 4.828, "c": 3.238}, "sites": [["Sn", "2a", 0, 0, 0], ["O", "4f", 0.3066, 0.3066, 0]], "relaxed_in": "PBE", "starting_structure": "a measured one from the Crystallography Open Database"}, "notes_on_the_results": {"notes": ["Elastic constants in GPa (atoms relaxed under strains of about 1%, x along a and y in the plane of a and b): C₁₁ = 210, C₁₂ = 140, C₁₃ = 128, C₃₃ = 377, C₄₄ = 84.6, C₆₆ = 178.", "A polycrystal, by Hill's mean: bulk modulus 172 GPa, shear modulus 84.5 GPa, Young's modulus 218 GPa, Poisson's ratio 0.29."]}, "run_times": {"this_calculation": ["Our DFT code, PBE relaxation in a fixed cell for the elastic constants, 2 runs (6 atoms, 648 k-points, 4 steps): 23 to 24 s each on 16 vCPUs (Intel Xeon).", "Our DFT code, PBE relaxation in a fixed cell for the elastic constants, 2 runs (6 atoms, 648 k-points, 3 steps): 15 s each on 4 vCPUs (Intel Xeon).", "Together these used 15 vCPU-minutes."]}}